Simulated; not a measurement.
{"formula": "Ag6OF4", "space_group": "Cc", "property": "band gap", "method": {"name": "HSE06, without phonons or spin–orbit coupling, but for the values that name the coupling", "program": "dft", "known_error": "In our tests on 80 compounds of Cu or Ag, HSE06 missed the measured gap by 0.35 eV on average, and was usually too narrow."}, "notes": ["Coordinates of k are in the reciprocal axes of the conventional cell."], "values": {"band_gap_eV": 1.05, "gap_type": "indirect", "valence_top_at": "zone-boundary point k = (1, 0, 0)", "conduction_bottom_at": "Γ", "least_direct_gap_eV": 1.25, "least_direct_gap_at": "Γ", "band_gap_with_spin_orbit_eV": 1.02}, "structure": {"cell": {"a": 10.208, "b": 6.476, "c": 10.427, "beta": 102.3}, "sites": [["Ag", "4a", 0, 0.0211, 0], ["Ag", "4a", 0.0783, 0.224, 0.7923], ["Ag", "4a", 0.0914, 0.3984, 0.5422], ["Ag", "4a", 0.1995, 0.1839, 0.3449], ["Ag", "4a", 0.3338, 0.1628, 0.0937], ["Ag", "4a", 0.4165, 0.2813, 0.7813], ["O", "4a", 0.4251, 0.4419, 0.1815], ["F", "4a", 0.1135, 0.2826, 0.1319], ["F", "4a", 0.2232, 0.4244, 0.896], ["F", "4a", 0.2711, 0.1613, 0.5775], ["F", "4a", 0.4061, 0.0185, 0.3689]], "relaxed_in": "r²SCAN", "starting_structure": "a calculated one from the Alexandria database"}, "ground_state": {"method": "r²SCAN", "program": "dft", "energy_above_hull_meV_per_atom": 58, "band_gap_eV": 0.29, "magnetic_order": "none"}, "notes_on_the_results": {"notes": ["The gap with spin–orbit coupling is HSE06's, less the 0.03 eV that the coupling takes from the gap in r²SCAN on this structure."]}, "run_times": {"this_property": ["HSE06 single point with band energies (22 atoms, 50 k-points, bands at 5 k-points): 81 s on 16 vCPUs (AMD EPYC).", "r²SCAN+SOC single point with band energies (22 atoms, 50 k-points, with a search for the band edges over many further k-points): 1.8 min on 16 vCPUs (AMD EPYC).", "Together these used 50 vCPU-minutes.", "Of these, the runs added for a study of the band edges with spin–orbit coupling (methods run: r²SCAN+SOC) used 29 vCPU-minutes.", "A calculation may also rest on runs that weren't added for it."]}}